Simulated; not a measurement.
{"formula": "Ag2BeGeS4", "space_group": "I-4", "property": "point defect", "of": {"defect": "Sb on Ge's site"}, "method": {"name": "r²SCAN supercell at one k-point, searched from several starting structures in PBEsol, corrected for its size, and set against HSE06's band edges", "program": "VASP 6.6.1, with our DFT code for the band edges and the permittivity, and pydefect 0.10.1 for the correction", "known_error": "Twenty donors' levels were 0.15 eV from measured ones on average, but the seven deeper than 0.1 eV were 0.4 off and the worst 1.4; formation energies were 0.5 eV off for Schottky and Frenkel pairs, nearly all in halides, and a like calculation of neutral oxygen vacancies was 0.8 eV off."}, "notes": ["Charges from +1 to −1 were calculated, in a supercell of 48 atoms whose images lie 10.2 Å apart. There, at one mean-value k-point, away from Γ, VASP relaxed eight defect structures with PBEsol, and then, with r²SCAN, the best at each charge that the defect held. A relaxation stops, often at its first step in the second functional, once it is predicted to gain under 4 meV more in the first or 8 meV in the second, and that gain is counted. One that runs out of steps may have up to 50 meV left. The size correction (after Kumagai and Oba) uses a static permittivity of 8.9 to 9.1 by axis.", "The remaining notes are on the crystal's structure and ground state.", "r²SCAN puts Cu's and Ag's filled d levels too high, so such a compound's gap is typically 0.6 to 1.1 eV too narrow, and can close."], "caution": "Some of these results are doubtful; see the notes after them.", "structure": {"cell": {"a": 5.67, "c": 9.837}, "sites": [["Ag", "2a", 0, 0, 0], ["Ag", "2c", 0, 0.5, 0.25], ["Be", "2b", 0, 0, 0.5], ["Ge", "2d", 0, 0.5, 0.75], ["S", "8g", 0.194, 0.2426, 0.6193]], "relaxed_in": "r²SCAN", "starting_structure": "a calculated one, made by putting other elements into a structure from the Materials Project or the Crystallography Open Database and relaxing it with the learned potential PET-OMat"}, "values": {"host_band_gap_eV": 2.66, "stable_charges": [1, 0, -1], "transition_levels": [{"charges": "+1/0", "above_valence_band_eV": 1.36, "below_conduction_band_eV": 1.29}, {"charges": "0/-1", "above_valence_band_eV": 1.64, "below_conduction_band_eV": 1.02}], "formation_energy_with_fermi_level_at_valence_band_top_eV": {"+1": -0.17, "0": 1.2, "-1": 2.84}, "formation_energy_with_fermi_level_in_mid_gap_eV": 1.16, "growth_for_these_energies": {"favours_the_defect": "most", "chemical_potentials_from_elements_at_0_K_eV": {"Sb": -0.8, "Ge": -1.31}, "in_equilibrium_with": ["elemental S", "solid BeS from the Materials Project", "solid Ag₈GeS₆ from the Materials Project", "solid AgSbS₂ from the Materials Project"]}, "unpaired_electrons": {"+1": 0, "0": 1, "-1": 0}, "capture_of_a_carrier": {"charge_before": 0, "captures": "hole", "zero_phonon_line_eV": 1.36, "relaxation_energy_eV": 0.44, "mean_phonon_energy_meV": 33, "huang_rhys_factor": 13.3, "classical_barrier_to_nonradiative_capture_eV": 0.49, "emission_peak_if_radiative_eV": 0.93, "emission_width_at_300_K_eV": 0.38}}, "ground_state": {"method": "r²SCAN", "program": "our DFT code", "energy_above_hull_meV_per_atom": 0, "magnetic_order": "none"}, "notes_on_the_results": {"notes": ["Aligned by the mean electrostatic potential, HSE06's valence-band top lies 0.50 eV below r²SCAN's, and its conduction-band bottom 0.20 eV above r²SCAN's, whose gap is 1.96 eV with the supercell's settings. Unless it is said below, a deep level stays put while those edges move, so its depth changes by that edge's shift.", "At a charge of +1, it has 4 S at 2.39 Å, where Ge had 4 S at 2.23 Å. At a charge of 0, with one unpaired electron and 82% of the atoms' spin on four S and one Sb, it has 4 S at 2.51 Å, where Ge had 4 S at 2.23 Å. At a charge of −1, it has 4 S at 2.55 to 2.64 Å, where Ge had 4 S at 2.23 Å, and lies 0.6 Å off the site, and one S atom has moved 0.7 Å away from the defect's site.", "At a charge of 0 the defect can capture a hole from the valence-band top, which frees 1.36 eV. The atoms then move, by 3.0 amu^½ Å in mass-weighted distance, and give 0.44 eV to phonons, so the emission peaks at 0.93 eV. Of that relaxation, 0.06 eV is the correction for the cell's size, mostly for the ions' polarisation beyond it. The motion and its forces are only those within the cell. By the forces that set off that motion, the phonons' mean energy is 33 meV, and so the Huang–Rhys factor is 13. That makes the band 0.28 eV wide at half its height in the cold, and 0.38 eV at 300 K. The two states' parabolas cross 0.49 eV up, which is the classical barrier to capture without light. Any error in HSE06's gap passes into these energies. Stiff modes rule the phonons' mean energy, so the Huang–Rhys factor is a lower bound. In our tests in GaN, this method's emission peaks were 0.15 to 0.9 eV too low.", "With the Fermi level less than 0.17 eV above the valence-band top its energy is below zero, so it would form until it had pushed the Fermi level back.", "Only the nearest neighbours are listed, so longer bonds may be left out. HSE06 often makes so wide a gap too narrow, by a few tenths of an eV or, in the widest, by over 2 eV, so levels may lie further from one edge or both than is given, and one just inside the true gap may be missed. The edges' error also passes into the formation energies of charged states, and of those with a shallow or localised carrier."]}, "run_times": {"this_property": ["Our DFT code, r²SCAN single point (8 atoms, 4×4×4 k-mesh): 5 s on 4 vCPUs (AMD EPYC).", "Our DFT code, HSE06 single point with band energies (8 atoms, 4×4×4 k-mesh, bands at 2 k-points): 28 s on 16 vCPUs (AMD EPYC).", "Our DFT code, r²SCAN single point with band energies (8 atoms, 5×5×5 k-mesh, bands at 4 k-points): 7 s on 4 vCPUs (AMD EPYC).", "Our DFT code, r²SCAN DFPT Γ-point phonons, permittivity and Born charges with their ground state (8 atoms, 5×5×5 k-mesh, further k-points of its own for the field's response): 27 s on 16 vCPUs (AMD EPYC).", "pydefect, finite-size charge corrections, 9 runs: 2 to 3 s each on 4 vCPUs (AMD EPYC), summing to 21 s.", "Its runs, timed or not, include those on the perfect crystal, and any on an element, but not those behind its hull of competing phases."]}}